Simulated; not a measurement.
{"formula": "MnV4S8", "space_group": "P6_3/mmc", "property": "band gap", "method": {"name": "HSE06, without phonons or spin–orbit coupling", "program": "dft", "known_error": "In our tests on 44 magnetic insulators of 3d metals, HSE06 missed the measured gap, mostly an edge of absorption, by 0.7 eV on average, and was usually too wide."}, "notes": ["Whether the gap is direct is judged in the zone of the magnetic cell, which is twice as large as the crystal's primitive cell and folds its bands.", "HSE06 can open a false gap in a magnetic chalcogenide, pnictide or intermetallic compound of V, Cr, Fe, Co or Ni that is really a metal, or make a real gap far too wide: in one of our tests three times the measured one.", "The remaining notes are on the crystal's structure and ground state.", "r²SCAN can choose the wrong magnetic order, or give one to a crystal that really has none."], "caution": "The crystal's structure or ground state is in some doubt; see the notes after the results.", "structure": {"cell": {"a": 6.437, "c": 12.423}, "sites": [["Mn", "2a", 0, 0, 0], ["V", "2b", 0, 0, 0.25], ["V", "6h", 0.4935, 0.987, 0.25], ["S", "4f", "1/3", "2/3", 0.1295], ["S", "12k", 0.1682, 0.3364, 0.6327]], "relaxed_in": "r²SCAN", "starting_structure": "a guess, made by putting other elements into another crystal's structure, and relaxing or resizing it with learned potentials"}, "values": {"band_gap_eV": 0.88, "gap_type": "direct", "least_direct_gap_eV": 0.88}, "ground_state": {"method": "r²SCAN", "program": "dft", "energy_above_hull_meV_per_atom": 28, "band_gap_eV": 0.2, "magnetic_order": "antiferromagnetic"}, "notes_on_the_results": {"notes": ["The remaining notes are on the crystal's structure and ground state.", "Another structure of this formula, one built by analogy in space group P-1, lies 28 meV per atom below the crystal.", "In its magnetic order, a distortion shifts atoms by up to 0.05 Å, which is averaged out in the structure that is given.", "Calculated moments can open a gap as narrow as this crystal's in one that is really a metal, as r²SCAN's do in TaSe₂, though a real gap may also be wider."]}, "run_times": {"this_property": ["HSE06 single point with band energies, 3 runs (52 atoms, 8 k-points, spin-polarised): from 2.0 min (bands at 6 k-points) to 2.1 min (bands at 4 k-points) on 32 vCPUs (AMD EPYC), summing to 6.3 min.", "PBEsol+U single point, 5 runs (52 atoms, 4 k-points, spin-polarised): 15 to 27 s each on 4 vCPUs, summing to 1.9 min.", "PBEsol+U search for the lowest filling of the orbitals (52 atoms, 4 k-points, spin-polarised, light settings): 2.3 min on 16 vCPUs (AMD EPYC).", "PBEsol+U single point (52 atoms, 4 k-points, spin-polarised): 1.7 min on 4 vCPUs (AMD EPYC).", "Together these used 4.2 vCPU-hours."]}}